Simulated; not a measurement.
{"formula": "La2Mo2O7", "space_group": "Pnnm", "property": "surface energy and work function", "of": {"face": "(0 0 1)", "termination": "La2Mo2O7, with La2Mo2O7 at 1.94 Å beneath it as cut"}, "method": {"name": "r²SCAN on a slab", "program": "dft", "known_error": "In our r²SCAN tests on four faces of Fe and Ni, work functions were 0.25 to 1.0 eV too low, and Fe's mean surface energy matched measurement; other magnets' are untested."}, "notes": ["The slab was started in the crystal's magnetic order, and no other was tried at the face.", "The surface stress is rough: in our test on one face of a metal, it went from 0.8 to 1.9 N/m with the mesh and the thickness.", "The cut breaks 16.3 La–O (2.51 to 2.80 Å) and 5.4 Mo–O (1.95 Å) bonds per nm², for the two new faces together.", "The slab's atoms weren't shaken in DFT, so any distortion that orders the orbitals at the face may have been missed. In our tests with a U on six faces whose ions have a choice of orbitals, shaking lowered two surface energies, by 12 and 23%.", "The slab is bare and stoichiometric. A learned potential (PET-OMat) chose its cut and starting positions, from which r²SCAN relaxed it, with its middle held. A reconstruction may have been missed, and no other thickness was tried.", "The remaining notes are on the crystal's structure and ground state.", "Without a U, r²SCAN can turn an insulating oxide or halide with moments into a metal.", "r²SCAN can give a metal moments that are too large, or that the real one lacks, and can choose the wrong order."], "caution": "Some of these results are doubtful; see the notes after them.", "structure": {"cell": {"a": 6.026, "b": 12.251, "c": 3.891}, "sites": [["La", "4g", 0.4087, 0.3425, 0], ["Mo", "4g", 0.3188, 0.0472, 0], ["O", "2a", 0, 0, 0], ["O", "4g", 0.1599, 0.1982, 0], ["O", "4g", 0.2051, 0.5482, 0], ["O", "4g", 0.3755, 0.8823, 0]], "relaxed_in": "r²SCAN", "starting_structure": "a measured one from the Crystallography Open Database", "slab": {"atoms": 66, "thickness_A": 11.7, "surface_cell": {"a": 6.03, "b": 12.25, "gamma": 90.0}}}, "values": {"surface_energy_J_per_m2": 1.28, "work_function_eV": null, "tensile_surface_stress_averaged_over_directions_N_per_m": 0.7, "outer_atoms_move_out_from_slab_middle_A": {"La": -0.14, "Mo": -0.12, "O": {"least": -0.1, "greatest": 0.06}}}, "ground_state": {"method": "r²SCAN", "program": "dft", "energy_above_hull_meV_per_atom": 9, "magnetic_order": "antiferromagnetic"}, "notes_on_the_results": {"notes": ["The crystal has next to no gap, but the slab has one of 0.31 eV, and its Fermi level is taken at the middle of that. So its levels are unreliable, and aren't given as values.", "In r²SCAN+U (U = 2.7 eV on Mo) the crystal has a gap of 1.20 eV. Here it's relaxed and cut without the U, since our slabs can't be started from the orbitals that it fills with one. The slab's d or f electrons may still have settled in other orbitals than the crystal's, which isn't checked directly.", "The remaining notes are on the crystal's structure and ground state.", "Learned potentials relaxed some other structures of this formula and put them higher, and DFT didn't calculate them, so one may still be lower."]}, "run_times": {"this_property": ["The learned potential PET-OMat, first guess at the structure, which DFT may not use (22 atoms): 7 s on 4 vCPUs (AMD EPYC).", "The learned potential PET-OMat, screening and relaxations of candidate slabs, 3 runs (at most 96 atoms): from 66 s (1 face) to 6.8 min (13 faces) on 16 vCPUs (AMD EPYC), summing to 11 min.", "r²SCAN relaxation in a fixed cell, 2 runs (spin-polarised, cell with vacuum): 4.8 min (22 atoms, 60 k-points, 8 steps) and 36 min (66 atoms, 18 k-points, 10 steps) on 16 vCPUs (AMD EPYC).", "r²SCAN relaxation in a fixed cell, 2 runs (44 atoms, 30 k-points, spin-polarised, cell with vacuum): 49 min (14 steps) and 2.7 h (23 steps) on 32 vCPUs.", "r²SCAN single point, 7 runs (spin-polarised): from 79 s (22 atoms, 126 k-points, cell with vacuum) to 16 min (44 atoms, 70 k-points, cell with vacuum) on 16 vCPUs, summing to 50 min.", "r²SCAN relaxation in a fixed cell, with its SCF unconverged, 2 runs (44 atoms, 30 k-points, spin-polarised, cell with vacuum): 11 min and 27 min (4 steps) on 16 vCPUs (AMD EPYC).", "r²SCAN single point with band energies (66 atoms, 45 k-points, bands at 14 k-points, spin-polarised, cell with vacuum): 22 min on 16 vCPUs (AMD EPYC).", "Together these used 156 vCPU-hours.", "These runs were for 4 cuts of its faces together."]}}